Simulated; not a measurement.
{"reaction": "[Mo(OH)₄(H₂O)₂] + Cl⁻ + H⁺ ⇌ [MoCl(OH)₃(H₂O)₂] + H₂O", "what": "Exchange of hydroxide, oxide or water for Cl⁻, and a proton, to give Mo(IV) with 1 × chloride, at a net charge of 0", "ligand": {"name": "chloride", "as_a_neutral_molecule": "HCl", "SMILES_without_its_movable_protons,_and_with_its_donors_numbered": "[Cl-:1]"}, "about": "An equilibrium in water at 25 °C and infinite dilution, of the sort that decides what wet etches, cleans and polishes dissolve and keep in solution. A complex here has one central atom, and is given in its lowest form found, with whatever number of bound waters that has. Ions and ligands are crossed to fill series, so many of these species would really precipitate, polymerise or react further, or form too slowly to be seen, and none of that is considered.", "series": ["Exchange of hydroxide, oxide or water for Cl⁻, and a proton, to give M(IV) with 1 × chloride, at a net charge of 0", "Exchange of hydroxide, oxide or water for L, with a charge of −1, and a proton, to give Mo(IV) with 1 × L, at a net charge of 0", "Exchange of hydroxide, oxide or water for Cl⁻, and a proton, to give Mo(IV) with n × chloride, at a net charge of 0", "Exchange of hydroxide, oxide or water for Cl⁻, and a proton, to give Mo(IV) with 1 × chloride, at a net charge of q"], "method": {"solvent": "There are two models of the water, both inside a continuum. The fuller one gives each solute 12 explicit outer waters, beyond any that are bound to its centre. The other has no outer waters. The continuum has no hydrogen bonds, and hydrates small or highly charged ions too weakly, so without outer waters a reaction that neutralises charge is often too favourable by many powers of ten.", "structures": "The learned potential OrbMol-v2, with a cheap continuum and corrections from DFT, searched the number of bound waters, the donors, the protons' places, the shape and the conformation. The lowest forms were then relaxed in B3LYP-D4 by PySCF, in C-PCM water with SMD's radii, with def2-SVP on H to F, def2-TZVP on heavier atoms (less the main groups' f functions), and diffuse functions on N, chalcogens and halogens. They were ranked by their free energy in ωB97M-V, the main method, less 8 kJ/mol for each bound water, which is our estimate of its gain from outer waters. The lowest was given outer waters, as were any close second and any likely form with one or two more bound waters, which may last only among outer ones. The lowest of those was then taken, by that method and the potential's vibrations, or by DFT's own where those were in doubt. It's used in every method. The model with no outer waters uses the form from which that cluster was begun, which needn't be its own lowest. Except under its clusters, a species is described below as it is with no outer waters.", "outer_waters": "The learned potential searched about 250 arrangements of the outer waters on that form, and B3LYP-D4 relaxed the whole of the likeliest cluster in which the solute keeps its protons and ligands. Its vibrations are from one-sided differences of DFT's forces, less the potential's estimate of their anharmonic error. A solute X has the chemical potential of X(H₂O)₁₂, less that of (H₂O)₁₂ at a twelfth of the liquid's concentration. One minimum so stands for the liquid's many arrangements. Bound waters may come off as it relaxes, which leaves more than 12 outer ones, and those further ones are subtracted at water's own chemical potential. The solute's conformation isn't searched again among the waters, so it may keep an inner hydrogen bond that they would really open. A free ligand, or an ion with only water's ligands, usually has the mean of two or three independent searches. Any CCSD(T) value with outer waters is ωB97M-V's, plus what CCSD(T) changes in the reaction without them, in which each proton is for this counted as H₃O⁺ less H₂O. There is none if a species has another form among the waters.", "free_energies": "All methods share the terms for nuclear motion: a rigid rotor with B3LYP-D4's unscaled harmonic vibrations, from differences of its forces, with Grimme's free-rotor entropy for modes under about 100 cm⁻¹. Small imaginary wavenumbers, which waters' nearly free turns often give, count as real. The terms include the spin's multiplicity and the symmetry number, which for a complex and its clusters is that of its donors on the nearest ideal polyhedron, halved if it's chiral and its ligand isn't. A linear complex has the whole molecule's, if that is larger. Other forms, conformers and orbital degeneracy aren't counted. Solutes are at 1 mol/L, and water is the pure liquid.", "stand_ins": "So it searched again, with a closed-shell element standing in for the centre, for the outer waters of [Mo(OH)₄(H₂O)₂], and for the outer waters of [MoCl(OH)₃(H₂O)₂]. DFT relaxed both results with the real element, and the second was taken if it was clearly lower or a new form.", "energies": "Final energies are single points by PySCF, in the def2-TZVPD basis with density fitting, in SMD's continuum of water at 25 °C, with SMD18's radii for Br and I and at least 2 Å for each metal. Elements past Kr have def2's scalar-relativistic core potentials, and there is no other relativity, no spin–orbit coupling and no counterpoise correction. The second continuum is C-PCM, with 1.2 times the van der Waals radii (1.32 Å for H, and at least 2.4 Å for metals) and no surface tensions. The values in a vacuum are on the same structures. There most ions with two or more negative charges don't bind their last electrons, which only the basis holds in. Open shells are unrestricted. Several fillings of the centre's open shell were tried where its levels lie close.", "water": "With outer waters, a water molecule's chemical potential is the step from (H₂O)₁₂ to (H₂O)₁₃, by the means of about 16 searches of each. Without them, it's that of one molecule in the continuum, at 55.34 mol/L.", "protons": "With outer waters, the proton's chemical potential is calculated, as the step from (H₂O)₁₂ to H⁺(H₂O)₁₂. Without them it isn't calculated: its hydration free energy is −1112.5 kJ/mol, which Tissandier and colleagues derived from measurements (as given by Kelly, Cramer and Truhlar, J. Phys. Chem. B 111, 408).", "properties": "Charges, spins and Wiberg's bond orders are of ωB97M-V's orbitals in SMD, in intrinsic atomic orbitals that are built on the free atoms' Hartree–Fock orbitals. The frontier levels are that calculation's too, where the lowest empty one is often a diffuse state, and the dipole is about the centre of mass.", "tests": "Of 464 species that were searched again with twice the starts, 13 came out over 14 kJ/mol lower with outer waters, which is 2.5 powers of ten in a constant, and 13 as much higher. The largest fall was 25 kJ/mol. Of 925 searches of outer waters on ions that had several, 1 ended over 25 kJ/mol above their middle one, or the lower of two. Such a stray is left out, but wouldn't be noticed in a complex with a ligand, which nearly always has only one. In 189 reactions with no outer waters, ωB97M-V/def2-QZVPPD was 2.9 kJ/mol from the main method on average (4.2% of their free energies' mean size). In 189 reactions with no outer waters, ωB97M-V by Psi4 was 0.9 kJ/mol from the main method on average (1.3% of their free energies' mean size).", "runs": "The runs below include those on rival forms, whose warnings needn't apply to the forms that are used."}, "results": [{"model": "with 12 outer waters", "equation": "[Mo(OH)₄(H₂O)₂] + Cl⁻ + H⁺ ⇌ [MoCl(OH)₃(H₂O)₂] + H₂O", "known_error": "We found too few measured constants of this sort to check it. As a rough guide, this is the check of our binding constants. Against 553 binding constants that were measured, or follow from measured constants, ωB97M-V's values with 12 outer waters were 2.5 powers of ten off on average (50% of their mean size), with a mean error of +1.8.", "scatter": "Independent searches of one solute's outer waters scatter by about 6 kJ/mol, which here is a standard deviation of about 1.4 in the value.", "log₁₀ K of exchange": {"ωB97M-V": 3.8, "PBE0-D3(BJ)": 3.3, "r²SCAN-D4": 1.7}, "agreement": "The 3 methods agree in sign, and span 2.1, or 55% of ωB97M-V's value. They share the structures and the model of the water, whose errors aren't in that spread."}, {"model": "with no outer waters", "equation": "[Mo(OH)₄(H₂O)₂] + Cl⁻ + H⁺ ⇌ [MoCl(OH)₃(H₂O)₂] + H₂O", "known_error": "We found too few measured constants of this sort to check it. As a rough guide, this is the check of our binding constants. Against 553 binding constants that were measured, or follow from measured constants, ωB97M-V's values with no outer waters were 9.3 powers of ten off on average (185% of their mean size), with a mean error of +9.3.", "log₁₀ K of exchange": {"ωB97M-V": 12.1, "PBE0-D3(BJ)": 15.6, "r²SCAN-D4": 14.3, "LC-ωPBE-D3(BJ)": 15.5}, "agreement": "The 4 methods agree in sign, and span 3.5, or 29% of ωB97M-V's value. They share the structures and the model of the water, whose errors aren't in that spread.", "in_another_continuum": {"ωB97M-V in C-PCM": 9.5}}], "free_energy's_parts_kJ_per_mol": {"ωB97M-V energy in a vacuum": -1522.7, "ωB97M-V SMD solvation": 295.5, "the protons' cited hydration": 1112.5, "B3LYP-D4 nuclear motion, with spin and symmetry": 45.4, "total with no outer waters": -69.2, "ωB97M-V change to the model with outer waters": 47.8, "total with 12 outer waters": -21.4}, "species": [{"species": "[Mo(OH)₄(H₂O)₂]", "spin": "triplet", "spins_tried": ["triplet", "singlet"], "ωB97M-V_⟨S²⟩": 2.008, "coordination_number": 6, "shape": "distorted octahedral", "opposite_each_other": ["H₂O and OH", "H₂O and OH", "OH and OH"], "bonds_to_the_centre": [{"donor": "OH", "B3LYP-D4_lengths_Å": [1.922, 1.964, 1.965, 2.004], "ωB97M-V_bond_orders": [0.83, 0.73, 0.72, 0.67]}, {"donor": "H₂O", "B3LYP-D4_lengths_Å": [2.243, 2.336], "ωB97M-V_bond_orders": [0.25, 0.21]}], "ωB97M-V_charges_e": {"Mo": 1.69, "OH, on average": -0.5, "H₂O, on average": 0.15}, "ωB97M-V_spin_on_the_centre": 1.86, "most_positive_proton": {"on": "O", "ωB97M-V_charge_e": 0.439, "B3LYP-D4_bond_length_Å": 0.972}, "ωB97M-V_levels_eV": {"highest filled": -8.142, "lowest empty": 0.595}, "ωB97M-V_dipole_D": 12.81, "ωB97M-V_SMD_solvation_energy_kJ_per_mol": -195.0, "B3LYP-D4_zero_point_energy_kJ_per_mol": 265.1, "symmetry_number": 2, "searched": {"relaxations by the learned potential": 660, "constitutions ranked by DFT": 36, "forms that DFT began to relax": 19}, "other_forms": [{"form": "[Mo(OH)₄(H₂O)]", "spin": "triplet", "shape": "trigonal bipyramidal", "donors": {"OH": 4, "H₂O": 1}, "free_energy_above_it_with_no_outer_waters_kJ_per_mol": {"ωB97M-V": -6.7, "PBE0-D3(BJ)": -12.8, "r²SCAN-D4": -6.5, "LC-ωPBE-D3(BJ)": -9.7}}, {"form": "[MoO(OH)₂(H₂O)₂]", "spin": "singlet", "shape": "square pyramidal", "donors": {"H₂O": 2, "OH": 2, "O": 1}, "free_energy_above_it_with_no_outer_waters_kJ_per_mol": {"ωB97M-V": 14.5, "PBE0-D3(BJ)": 26.6, "r²SCAN-D4": 43.4, "LC-ωPBE-D3(BJ)": 31.9}}], "forms_compared_with_outer_waters": {"about": "Each is from its own search, and as DFT left it. Their free energies are by ωB97M-V and the learned potential's vibrations, and are unsure by about 10 kJ/mol. ", "forms": [{"form": "[Mo(OH)₄(H₂O)₂]", "spin": "triplet", "shape": "octahedral", "donors": {"OH": 4, "H₂O": 2}, "free_energy_kJ_per_mol": 0}, {"form": "[Mo(OH)₄(H₂O)]", "spin": "triplet", "shape": "trigonal bipyramidal", "donors": {"OH": 4, "H₂O": 1}, "free_energy_kJ_per_mol": 23}]}, "its_clusters_with_outer_waters": [{"hydrogen_bonds_given_to_the_outer_waters": 7, "hydrogen_bonds_taken_from_them": 7, "ωB97M-V_charge_on_them_e": -0.03, "B3LYP-D4_bonds_to_the_centre_Å": {"OH": [1.901, 1.989, 1.991, 2.037], "H₂O": [2.216, 2.295]}, "ωB97M-V_chemical_potential_less_that_with_no_outer_waters_kJ_per_mol": -21.1}, {"hydrogen_bonds_given_to_the_outer_waters": 7, "hydrogen_bonds_taken_from_them": 6, "ωB97M-V_charge_on_them_e": 0.01, "B3LYP-D4_bonds_to_the_centre_Å": {"OH": [1.936, 1.955, 1.976, 2.065], "H₂O": [2.17, 2.289]}, "ωB97M-V_chemical_potential_less_that_with_no_outer_waters_kJ_per_mol": -24.9}]}, {"species": "Cl⁻", "spin": "singlet", "ωB97M-V_most_negative_donor's_charge_e": -1.0, "ωB97M-V_levels_eV": {"highest filled": -8.9, "lowest empty": 2.17}, "ωB97M-V_dipole_D": 0.0, "ωB97M-V_SMD_solvation_energy_kJ_per_mol": -269.7, "B3LYP-D4_zero_point_energy_kJ_per_mol": 0.0, "symmetry_number": 1, "its_clusters_with_outer_waters": [{"hydrogen_bonds_given_to_the_outer_waters": 0, "hydrogen_bonds_taken_from_them": 4, "ωB97M-V_charge_on_them_e": -0.25, "ωB97M-V_chemical_potential_less_that_with_no_outer_waters_kJ_per_mol": -32.2}, {"hydrogen_bonds_given_to_the_outer_waters": 0, "hydrogen_bonds_taken_from_them": 4, "ωB97M-V_charge_on_them_e": -0.27, "ωB97M-V_chemical_potential_less_that_with_no_outer_waters_kJ_per_mol": -30.5}, {"hydrogen_bonds_given_to_the_outer_waters": 0, "hydrogen_bonds_taken_from_them": 4, "ωB97M-V_charge_on_them_e": -0.26, "ωB97M-V_chemical_potential_less_that_with_no_outer_waters_kJ_per_mol": -31.9}]}, {"species": "[MoCl(OH)₃(H₂O)₂]", "spin": "triplet", "spins_tried": ["triplet", "singlet"], "ωB97M-V_⟨S²⟩": 2.01, "coordination_number": 6, "shape": "distorted octahedral", "opposite_each_other": ["Cl and H₂O", "H₂O and OH", "OH and OH"], "bonds_to_the_centre": [{"donor": "Cl", "B3LYP-D4_lengths_Å": [2.407], "ωB97M-V_bond_orders": [0.62]}, {"donor": "OH", "B3LYP-D4_lengths_Å": [1.913, 1.954, 1.954], "ωB97M-V_bond_orders": [0.87, 0.75, 0.75]}, {"donor": "H₂O", "B3LYP-D4_lengths_Å": [2.206, 2.316], "ωB97M-V_bond_orders": [0.28, 0.22]}], "ωB97M-V_charges_e": {"Mo": 1.61, "Cl": -0.57, "OH, on average": -0.45, "H₂O, on average": 0.16}, "ωB97M-V_spin_on_the_centre": 1.89, "most_positive_proton": {"on": "O", "ωB97M-V_charge_e": 0.443, "B3LYP-D4_bond_length_Å": 0.973}, "ωB97M-V_levels_eV": {"highest filled": -8.62, "lowest empty": 0.373}, "ωB97M-V_dipole_D": 10.26, "ωB97M-V_SMD_solvation_energy_kJ_per_mol": -138.4, "B3LYP-D4_zero_point_energy_kJ_per_mol": 235.8, "symmetry_number": 1, "searched": {"relaxations by the learned potential": 264, "constitutions ranked by DFT": 13, "forms that DFT began to relax": 14}, "other_forms": [{"form": "[MoCl(OH)₃(H₂O)]", "spin": "triplet", "shape": "trigonal bipyramidal", "donors": {"Cl": 1, "OH": 3, "H₂O": 1}, "free_energy_above_it_with_no_outer_waters_kJ_per_mol": {"ωB97M-V": -0.6, "PBE0-D3(BJ)": -6.1, "r²SCAN-D4": -0.2, "LC-ωPBE-D3(BJ)": -2.6}}, {"form": "[MoOCl(OH)(H₂O)₃]", "spin": "singlet", "shape": "octahedral", "donors": {"Cl": 1, "O": 1, "H₂O": 3, "OH": 1}, "free_energy_above_it_with_no_outer_waters_kJ_per_mol": {"ωB97M-V": 17.9, "PBE0-D3(BJ)": 38.0, "r²SCAN-D4": 51.6, "LC-ωPBE-D3(BJ)": 38.2}}], "B3LYP-D4_harmonic_wavenumbers_cm⁻¹": "107 112 126 132 157 164 174 186 204 220 235 274 303 321 350 360 399 407 472 546 579 591 635 665 721 729 770 1558 1580 3722 3741 3742 3760 3763 3795 3824", "B3LYP-D4_atoms_Å": "Mo 0.000 0.000 0.000; Cl 0.123 1.918 1.449; O -1.851 0.300 -0.376; O 0.880 0.912 -1.488; O 2.239 -0.464 0.373; O -0.125 -1.755 -1.331; O -0.071 -1.274 1.480; H -2.266 1.071 0.048; H 1.292 1.773 -1.310; H 2.794 -0.415 -0.423; H 2.417 -1.329 0.778; H 0.411 -1.701 -2.141; H 0.092 -2.611 -0.922; H 0.117 -0.939 2.372", "forms_compared_with_outer_waters": {"about": "Each is from its own search, and as DFT left it. Their free energies are by ωB97M-V and the learned potential's vibrations, and are unsure by about 10 kJ/mol. ", "forms": [{"form": "[MoCl(OH)₃(H₂O)₂]", "spin": "triplet", "shape": "octahedral", "donors": {"Cl": 1, "OH": 3, "H₂O": 2}, "free_energy_kJ_per_mol": 0}, {"form": "[MoCl(OH)₃(H₂O)]", "spin": "triplet", "shape": "trigonal bipyramidal", "donors": {"Cl": 1, "OH": 3, "H₂O": 1}, "free_energy_kJ_per_mol": 16}]}, "its_clusters_with_outer_waters": [{"hydrogen_bonds_given_to_the_outer_waters": 5, "hydrogen_bonds_taken_from_them": 5, "ωB97M-V_charge_on_them_e": 0.07, "B3LYP-D4_bonds_to_the_centre_Å": {"Cl": [2.42], "OH": [1.927, 1.963, 1.975], "H₂O": [2.136, 2.265]}, "ωB97M-V_chemical_potential_less_that_with_no_outer_waters_kJ_per_mol": -8.7}], "the_first_cluster's_B3LYP-D4_atoms_Å": "Mo 0.000 0.000 0.000; Cl -0.365 1.980 1.342; O -1.802 0.081 -0.676; O 0.934 0.988 -1.432; O 2.143 -0.224 0.699; O 0.367 -1.751 -1.167; O -0.271 -1.140 1.575; H -2.352 0.825 -0.379; H 1.260 1.904 -1.248; H 2.739 -0.298 -0.089; H 2.321 -1.044 1.248; H -0.103 -1.927 -2.034; H 0.708 -2.604 -0.783; H -0.315 -0.700 2.439; O 0.374 -3.703 -5.276; H -0.107 -4.538 -5.391; H 1.258 -3.970 -4.981; O -0.874 -2.016 -3.480; H -0.673 -1.087 -3.758; H -0.424 -2.610 -4.125; O -0.756 -3.759 1.707; H -1.588 -3.959 1.213; H -0.647 -2.772 1.648; O 2.132 3.420 -0.866; H 2.591 3.082 -0.058; H 2.839 3.561 -1.513; O -3.007 -4.178 0.179; H -2.971 -5.014 -0.308; H -2.989 -3.472 -0.520; O 2.735 -2.516 1.923; H 2.417 -3.102 1.203; H 2.183 -2.792 2.691; O -0.239 0.616 -3.865; H 0.220 0.790 -3.003; H 0.430 0.784 -4.545; O 3.376 -0.143 -1.741; H 3.344 -1.000 -2.192; H 2.478 0.253 -1.874; O -3.012 -2.171 -1.671; H -2.671 -1.352 -1.239; H -2.372 -2.293 -2.404; O 0.992 -3.518 3.886; H 1.327 -4.342 4.271; H 0.296 -3.796 3.253; O 1.290 -3.959 0.004; H 0.521 -4.077 0.628; H 1.388 -4.790 -0.483; O 3.235 2.277 1.399; H 4.195 2.150 1.345; H 2.856 1.379 1.273"}], "run_times": ["a search by a learned potential (OrbMol-v2, with a cheap continuum), with single points by B3LYP-D4 in C-PCM water in PySCF, 3 runs (3 to 15 atoms): 18 to 249 s each on 8 vCPUs (AMD EPYC).", "relaxation of the likeliest forms by B3LYP-D4 in C-PCM water, in PySCF, 6 runs (14 to 15 atoms): 93 to 489 s each on 8 vCPUs (AMD EPYC, Intel Xeon).", "a search by a learned potential (OrbMol-v2, with a cheap continuum), with single points and forces by B3LYP-D4 in C-PCM water in PySCF, 5 runs (15 to 17 atoms): 147 to 299 s each on 8 vCPUs (AMD EPYC).", "relaxation of the likeliest forms by B3LYP-D4 in C-PCM water, in PySCF (3 atoms): 17 s on 4 vCPUs (AMD EPYC).", "vibrations by B3LYP-D4 in C-PCM water, in PySCF, 2 runs (3 to 12 atoms): 5 to 328 s each on 4 vCPUs (AMD EPYC, Intel Xeon).", "def2-TZVPD single points in PySCF, in four functionals in SMD water, and in ωB97M-V also in C-PCM and a vacuum, 18 runs (1 to 15 atoms): 9 to 427 s each on 4 vCPUs (AMD EPYC).", "vibrations by B3LYP-D4 in C-PCM water, in PySCF, 5 runs (11 to 15 atoms): 138 to 288 s each on 16 vCPUs (AMD EPYC, Intel Xeon).", "a search of outer waters by a learned potential (OrbMol-v2, with a cheap continuum), 9 runs (37 to 51 atoms): 419 to 968 s each on 32 vCPUs (AMD EPYC, Intel Xeon).", "relaxation with outer waters by B3LYP-D4 in C-PCM water, in PySCF, 15 runs (37 to 51 atoms): 310 to 2,566 s each on 16 vCPUs (AMD EPYC, Intel Xeon).", "a search of outer waters by a learned potential (OrbMol-v2, with a cheap continuum), with a closed-shell stand-in for the centre, 6 runs (47 to 51 atoms): 566 to 1,731 s each on 32 vCPUs (AMD EPYC, Intel Xeon).", "def2-TZVPD single points in PySCF, in three functionals in SMD water, 6 runs (47 to 51 atoms): 953 to 1,326 s each on 16 vCPUs (AMD EPYC, Intel Xeon).", "vibrations with outer waters by B3LYP-D4 in C-PCM water, in PySCF, 12 runs (37 to 51 atoms): 642 to 2,353 s each on 32 vCPUs (AMD EPYC, Intel Xeon).", "single point by B3LYP-D4 in C-PCM water, in PySCF (1 atoms): 11 s on 4 vCPUs (AMD EPYC).", "def2-TZVPD single points in PySCF, in three functionals in SMD water, 3 runs (37 atoms): 535 to 639 s each on 8 vCPUs (AMD EPYC, Intel Xeon)."]}